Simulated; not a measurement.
{"formula": "NiMo6Te8", "space_group": "P1", "property": "band gap", "method": {"name": "HSE06, without phonons or spin–orbit coupling, but for the values that name the coupling", "program": "dft", "known_error": "In our tests HSE06 closed several narrow gaps, of up to 0.3 eV, and an optical one of 0.75 eV. A zero can also be false where the real crystal has a lower symmetry."}, "notes": ["The calculation keeps the crystal's symmetry, so it could miss a gap that needs orbitals or charges to order, or atoms to pair."], "structure": {"cell": {"a": 7.161, "b": 7.171, "c": 7.247, "alpha": 90.98, "beta": 95.12, "gamma": 89.98}, "sites": [["Ni", "1a", 0, 0, 0], ["Mo", "1a", 0.4273, 0.4973, 0.0393], ["Mo", "1a", 0.5906, 0.6224, 0.7451], ["Mo", "1a", 0.636, 0.8321, 0.0735], ["Mo", "1a", 0.7239, 0.3222, 0.9189], ["Mo", "1a", 0.7665, 0.5152, 0.2391], ["Mo", "1a", 0.9298, 0.6439, 0.9527], ["Te", "1a", 0.0774, 0.3253, 0.1291], ["Te", "1a", 0.2816, 0.8263, 0.8748], ["Te", "1a", 0.3817, 0.3061, 0.7107], ["Te", "1a", 0.4484, 0.6976, 0.3649], ["Te", "1a", 0.5653, 0.1919, 0.2339], ["Te", "1a", 0.7606, 0.9643, 0.7418], ["Te", "1a", 0.906, 0.4521, 0.6227], ["Te", "1a", 0.9656, 0.8467, 0.2985]], "relaxed_in": "r²SCAN", "starting_structure": "a calculated one from the Materials Project"}, "values": {"band_gap_eV": 0.0, "band_gap_with_spin_orbit_eV": 0.0}, "ground_state": {"method": "r²SCAN", "program": "dft", "energy_above_hull_meV_per_atom": 0, "band_gap_eV": 0.0, "band_gap_with_spin_orbit_eV": 0.0, "magnetic_order": "none"}, "notes_on_the_results": {"notes": ["The valence and conduction bands overlap, by at least 0.04 eV.", "When HSE06 is made self-consistent with spin–orbit coupling, any gap is still under 0.05 eV."]}, "run_times": {"this_property": ["HSE06 single point with band energies (15 atoms, 48 k-points, bands at 15 k-points): 81 s on 32 vCPUs (AMD EPYC).", "HSE06 single point (15 atoms, 48 k-points): 60 s on 32 vCPUs (AMD EPYC).", "HSE06+SOC single point with band energies (15 atoms, 48 k-points, bands at 3 k-points): 19 min on 16 vCPUs (AMD EPYC).", "Together these used 6.4 vCPU-hours."]}}